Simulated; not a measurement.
{"formula": "NaCoIO6", "space_group": "P312", "property": "electric field gradients and quadrupole couplings", "method": {"name": "r²SCAN", "program": "dft", "known_error": "In our tests on 74 crystals, none a known magnet or with a U, 83 quadrupole couplings lay typically 10% from the measured ones, but small ones can be far off, and in four salts with nearly degenerate d orbitals Fe's Mössbauer splittings were mostly 1.6 to 3 times too large."}, "notes": ["The gradients are for atoms at rest. Vzz is the tensor's principal value of largest size. A coupling is the size of eQVzz/h, for the isotope's tabulated quadrupole moment Q (Stone, IAEA, INDC(NDS)-0833, 2021).", "Spin–orbit coupling is left out, which can move the gradients at and beside I. In our tests it moved some heavy elements' by next to nothing, and Bi's in Bi₂Se₃ by over half.", "The remaining notes are on the crystal's structure and ground state.", "r²SCAN can choose the wrong magnetic order, or give one to a crystal that really has none."], "caution": "Some of these results are doubtful; see the notes after them.", "structure": {"cell": {"a": 4.952, "c": 5.182}, "sites": [["Na", "1a", 0, 0, 0], ["Co", "1d", "1/3", "2/3", 0.5], ["I", "1f", "2/3", "1/3", 0.5], ["O", "6l", 0.0039, 0.3769, 0.7031]], "relaxed_in": "r²SCAN", "starting_structure": "a calculated one from the Alexandria database"}, "values": {"sites": {"Na": {"Vzz_1e21_V_per_m2": -0.63, "asymmetry": 0.43, "isotope": "23Na", "quadrupole_coupling_size_MHz": 1.59, "highest_NQR_line_MHz": 0.82}, "Co": {"Vzz_1e21_V_per_m2": -14.9, "asymmetry": 0.08, "isotope": "59Co", "quadrupole_coupling_size_MHz": 152, "highest_NQR_line_MHz": 32.5}, "I": {"Vzz_1e21_V_per_m2": 5.8, "asymmetry": 0.45, "Vzz_axis": "at 43° to its shortest bond (to O)", "isotope": "127I", "quadrupole_coupling_size_MHz": 96.4, "highest_NQR_line_MHz": 27.9}, "O": {"Vzz_1e21_V_per_m2": -13.5, "asymmetry": 0.86, "isotope": "17O", "quadrupole_coupling_size_MHz": 8.33, "highest_NQR_line_MHz": 2.25}}}, "ground_state": {"method": "r²SCAN", "program": "dft", "energy_above_hull_meV_per_atom": 16, "magnetic_order": "ferromagnetic", "kind_of_order_is_decided_in_this_method": false}, "notes_on_the_results": {"notes": ["By Löwdin's projections, I's p orbital along the axis of Vzz holds 0.82 electrons, and the two across it 0.83 each on average. These counts move charge from anions to cations, so they compare only between sites with like neighbours, and to about 0.03 electron. In our tests an imbalance of under 0.2 electron followed the gradient poorly.", "The gradients are those of the magnetic state, whose order, uneven filling of the orbitals or slight distortion can give a site a gradient or an asymmetry that the structure's symmetry forbids. Where it makes a site's atoms differ, the largest is given. Vzz runs from −0.63 to −0.56 at Na and from −13.5 to +10.2 at O. An NQR line leaves out the hyperfine field of that order, which would split it.", "Where the asymmetry is near 1, Vzz's sign and axis say little.", "The remaining notes are on the crystal's structure and ground state.", "The magnetic order is undecided, since the lowest states are too close to rank with confidence.", "The gap depends on the order: in r²SCAN and on the same k-points, another state, with opposed spins and no net moment, has a gap that is 0.12 eV wider.", "A distortion to a lower symmetry strains the crystal by up to 0.6% and shifts atoms by up to 0.06 Å, which is averaged out in the structure that is given.", "Without a U, the gap in r²SCAN of a compound with moments on an open d shell can be several times too narrow."]}, "run_times": {"this_property": ["r²SCAN single point with electric field gradients (36 atoms, 100 k-points, spin-polarised): 2.2 min on 16 vCPUs (AMD EPYC).", "r²SCAN single point (36 atoms, 100 k-points, spin-polarised): 4.7 min on 16 vCPUs (Intel Xeon).", "Together these used 1.8 vCPU-hours."]}}